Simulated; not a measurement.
{"formula": "BaSc4In5", "space_group": "P4/mmm", "property": "Bader charges", "method": {"name": "r²SCAN, with Bader's analysis of the density", "program": "our DFT code", "known_error": "In our tests on over 100 crystals, our DFT code's and VASP's mean charges of an element differed by 0.01 e in the median, and by about 0.3 e at most, in perchlorates, where our DFT code's match a calculation with all the electrons."}, "notes": ["Sites are numbered by element in the order of the structure's list, and are given only where an element's atoms differ by 0.05 e or more.", "A Bader charge is not an oxidation state: in a salt it's usually smaller, and in an alloy it also counts how the atoms share the space.", "Our own script averages the atoms' charges, and gives any maximum of the density on a bond between two like atoms of a non-metal or metalloid to those atoms.", "Electrons between the atoms, as in an electride, count as an atom's unless the density has a maximum there."], "values": {"mean_charges_e": {"Ba": 1.01, "Sc": 1.34, "In": -1.27}, "charges_of_unlike_sites_e": {"In1": -1.33, "In2": -1.23, "In3": -1.28}, "mean_basin_volumes_Å3": {"Ba": 28.7, "Sc": 13.7, "In": 33.2}}, "structure": {"cell": {"a": 3.663, "c": 18.592}, "sites": [["Ba", "1a", 0, 0, 0], ["Sc", "2g", 0, 0, 0.2266], ["Sc", "2g", 0, 0, 0.409], ["In", "1d", 0.5, 0.5, 0.5], ["In", "2h", 0.5, 0.5, 0.1373], ["In", "2h", 0.5, 0.5, 0.3182]], "relaxed_in": "r²SCAN", "starting_structure": "a calculated one from the Alexandria database"}, "ground_state": {"method": "r²SCAN", "program": "our DFT code", "energy_above_hull_meV_per_atom": 64, "magnetic_order": "none"}, "run_times": {"this_property": ["Our DFT code, r²SCAN single point with Bader charges (10 atoms, 392 k-points): 27 s on 4 vCPUs (AMD EPYC)."]}}